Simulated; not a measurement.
{"film": "amorphous In–Zn oxide (In:Zn = 5:1)", "defect": "an oxygen vacancy", "method": "Plane-wave PAW DFT in VASP 6.6.1, with the potentials In_d, Ga_d_GW, Zn, O and H, at 450 eV, in a periodic amorphous cell of about 72 metal atoms, made self-consistent at the one k-point (¼, ¼, ¼). Each run begins with a rough one in PBEsol, which in a charged cell gives a BRMIX warning, as it starts from neutral atoms. Every run is a single point at a structure that r²SCAN relaxed in our DFT code, in a cell that a learned potential had quenched. A defect's structure is a minimum from a search about one site. It needn't be the lowest there, nor its charge the stable one. The cell has one defect for about 100 O, and a uniform background cancels any charge. Its O are matched to the perfect film's by the least movement, which also names any vacant site, and a distance from the defect is from the nearest of that site and its H. The O K edge is the absorption of X-rays by one O's 1s electron, in the dipole approximation, as the mean of three polarisations. The cell is made self-consistent, without spin, with a whole 1s electron or half of one taken from that O and from the cell, in the meta-GGA r²SCAN or LAK. With that density held, the empty levels are found at four special k-points. A line's energy is its level, plus the cost in total energy of the whole hole in the same functional, plus one constant for each method, which puts crystalline ZnO's highest peak at 537.6 eV, the median of seven published spectra, which span 1.1 eV. Lines are Gaussians, 1 eV wide at half height, and there are no vibrations or excitations of a second electron. Everything is for 528 to 548 eV. The edge is where the cross-section first reaches 0.25 Mb, the mean energy is weighted by it, and a peak is a maximum that stands out by 3% of the highest. An initial-state shift is the depth of r²SCAN's 1s level with no hole, less the mean in the perfect cell. For that, the levels of the half of the atoms that lie furthest from the defect are aligned with the perfect cell's. The O is the hydroxyl's, or at a vacancy the one within 4 Å whose level the vacancy changes most, up or down. It's compared with the O at the same site of the perfect film. A film's spectrum would be the mean over all its O. In, Ga and Zn count as bonded to O within 2.65, 2.35 and 2.5 Å, and to H within 2.45, 2.2 and 2.25, and H to O within 1.3.", "film's_making": "The film is modelled by 7 cubic, periodic and stoichiometric cells of 174 atoms, with no surface and no hydrogen of their own. A learned potential cooled each from a melt, at 30 K/ps from 1,900 to 700 K, at no pressure. Most compositions were cooled more slowly, but those like this one then tend to crystallise. 1 more of this film's cells was dropped for beginning to crystallise. r²SCAN relaxed the cells to zero pressure, though a cube keeps a shear stress of about 1 GPa, and aged them: it put a vacancy (neutral, and +2) or a proton at each O, or a hydride beside each metal atom, relaxed, undid that and relaxed again, and kept any form that was over 0.04 eV lower with no O–O or metal–metal bond. A wider search can still find lower ones. A sputtered or ALD film isn't made so, and its structure may differ.", "known_errors": "At three sites in r²SCAN with a whole hole, a 3×3×3 mesh in place of the four k-points changed the cross-section by 1% on average, and moved the edge and peaks by at most 0.1 eV, though a faint peak can come or go. No larger cell was tried, and no second code has repeated a spectrum.", "lab_check": "Six measured peaks of crystalline β-Ga₂O₃, In₂O₃ and Mg(OH)₂ were compared with our nearest ones. On the scale that we had fixed beforehand, from the highest peaks of ZnO and MgO, r²SCAN's with a whole hole were 1.0 eV off on average, or 30% of the peaks' spacing, which misses our bar of 15%. That matched different peaks of MgO, so after seeing the spectra we set the scale here on ZnO alone. On it the miss is 0.5 eV (15%) with a whole hole in either functional, which is no fresh test. Half a hole does as well on the oxides, but gives no separate first peak in the hydroxide. The heights weren't checked, and we found no measured spectrum of a film like these or of a defect.", "series": "O K edges: oxygen vacancies in amorphous In–Zn oxide (In:Zn = 5:1)", "cell": {"name": "cell 6, site 158", "atoms_with_no_defect": "In60 Zn12 O102", "side_Å": 13.24, "film's_density_g/cm³": 6.63}, "charge": "0", "metals_about_the_vacant_site_in_the_perfect_film": "InZn2", "atoms_within_4_Å_of_the_defect_or_described_below,_by_their_numbers_in_this_cell,_xyz_in_Å": "the vacant site: 0.00 0.00 0.00; Zn 62: -1.42 0.00 -0.70; Zn 61: 0.66 -1.34 0.54; In 15: -0.25 1.19 1.39; O 130: 1.64 -1.91 -1.13; O 131: 1.22 1.78 -1.90; O 114: -0.64 -2.67 1.05; O 83: -2.05 1.67 -1.47; O 148: -1.91 -1.46 -1.85; O 129: 0.05 3.06 0.40; O 75: 1.93 1.68 1.79; In 54: 2.19 -0.25 -2.21; O 125: -0.61 -0.57 3.03; O 166: 2.39 -1.53 1.53; O 149: 3.26 0.58 -0.49; O 104: -2.45 1.79 1.72; O 139: -3.60 -0.10 -0.09; In 30: 2.50 2.59 -0.23; In 25: -0.50 3.28 -1.59; In 56: -1.91 -3.26 -0.55; In 49: 3.40 0.23 1.74", "about_this_form": ["In r²SCAN this form's highest filled level lies 0.3 to 0.7 eV under the conduction edge. "], "O": "atom 130", "is": "the most changed O within 4 Å", "neighbours_(and_how_many_O_each_metal_has)": "Zn at 2.01 Å (3 O), In at 2.05 Å (6 O), Zn at 2.09 Å (4 O), In at 2.18 Å (6 O)", "from_the_defect_Å": 2.76, "in_the_perfect_film": "Zn at 2.01 Å (4 O), In at 2.04 Å (6 O), Zn at 2.07 Å (4 O), In at 2.11 Å (6 O)", "moved_from_there_Å": 0.19, "initial-state_shift_in_r²SCAN_eV": -0.06, "of_which_the_change_from_the_perfect_film_eV": 0.21, "absorption_in_the_perfect_film": {"cross-section_in_Mb_at_every_0.5_eV_from_528_eV": {"r²SCAN, whole hole": "0.00 0.00 0.00 0.00 0.01 0.04 0.09 0.18 0.29 0.48 0.75 0.83 0.73 0.67 0.72 0.76 0.79 0.72 0.66 0.70 0.74 0.80 0.85 0.86 0.75 0.59 0.55 0.55 0.48 0.41 0.39 0.34 0.28 0.26 0.26 0.26 0.28 0.29 0.29 0.30 0.32", "r²SCAN, half a hole": "0.00 0.00 0.00 0.02 0.04 0.08 0.13 0.19 0.30 0.52 0.76 0.88 0.81 0.71 0.69 0.74 0.78 0.76 0.78 0.82 0.89 0.97 1.05 1.03 0.87 0.80 0.80 0.73 0.61 0.58 0.51 0.40 0.34 0.32 0.32 0.32 0.33 0.33 0.33 0.34 0.35", "LAK, whole hole": "0.00 0.00 0.00 0.00 0.02 0.05 0.11 0.19 0.30 0.50 0.73 0.80 0.71 0.66 0.72 0.77 0.79 0.69 0.64 0.68 0.71 0.76 0.81 0.81 0.69 0.56 0.53 0.53 0.46 0.40 0.38 0.33 0.28 0.26 0.26 0.26 0.28 0.29 0.29 0.30 0.32"}, "peaks_in_eV_(and_Mb)": {"r²SCAN, whole hole": "533.4 (0.83), 535.9 (0.79), 539.3 (0.87)", "r²SCAN, half a hole": "533.5 (0.88), 539.2 (1.07)", "LAK, whole hole": "533.4 (0.80), 535.9 (0.79), 539.3 (0.82)"}, "edge_eV": {"r²SCAN, whole hole": 531.84, "r²SCAN, half a hole": 531.82, "LAK, whole hole": 531.79}, "mean_energy_eV": {"r²SCAN, whole hole": 538.47, "r²SCAN, half a hole": 538.7, "LAK, whole hole": 538.44}}, "absorption_with_the_defect": {"cross-section_in_Mb_at_every_0.5_eV_from_528_eV": {"r²SCAN, whole hole": "0.00 0.00 0.00 0.00 0.01 0.04 0.10 0.20 0.34 0.60 0.97 1.04 0.81 0.66 0.61 0.54 0.55 0.62 0.66 0.73 0.79 0.79 0.76 0.75 0.68 0.58 0.57 0.55 0.45 0.37 0.36 0.36 0.33 0.31 0.31 0.31 0.30 0.31 0.34 0.34 0.35", "r²SCAN, half a hole": "0.00 0.00 0.01 0.02 0.05 0.09 0.15 0.24 0.38 0.66 0.99 1.10 0.92 0.73 0.64 0.60 0.60 0.66 0.77 0.88 0.96 0.90 0.90 0.87 0.78 0.79 0.82 0.70 0.54 0.50 0.47 0.43 0.39 0.37 0.37 0.35 0.36 0.38 0.38 0.38 0.38", "LAK, whole hole": "0.00 0.00 0.00 0.00 0.02 0.05 0.11 0.22 0.36 0.62 0.96 0.99 0.78 0.65 0.59 0.52 0.54 0.60 0.65 0.71 0.77 0.75 0.72 0.71 0.64 0.56 0.55 0.53 0.43 0.36 0.36 0.35 0.33 0.31 0.31 0.30 0.29 0.31 0.34 0.34 0.35"}, "peaks_in_eV_(and_Mb)": {"r²SCAN, whole hole": "533.3 (1.06), 538.2 (0.80)", "r²SCAN, half a hole": "533.4 (1.10), 538.0 (0.96), 540.9 (0.82)", "LAK, whole hole": "533.2 (1.03), 538.1 (0.77)"}, "edge_eV": {"r²SCAN, whole hole": 531.69, "r²SCAN, half a hole": 531.55, "LAK, whole hole": 531.64}, "mean_energy_eV": {"r²SCAN, whole hole": 538.47, "r²SCAN, half a hole": 538.59, "LAK, whole hole": 538.45}}, "change_from_the_perfect_film_eV": {"edge": {"r²SCAN, whole hole": -0.15, "r²SCAN, half a hole": -0.28, "LAK, whole hole": -0.15}, "mean energy": {"r²SCAN, whole hole": -0.01, "r²SCAN, half a hole": -0.1, "LAK, whole hole": 0.01}}, "run_times": ["r²SCAN ground state, with core levels and field gradients, in VASP, 2 runs (173 to 174 atoms): 526 to 717 s each on 16 vCPUs (AMD EPYC).", "r²SCAN single point with a core hole, and its absorption at that density, in VASP, 2 runs (173 to 174 atoms): 1,823 to 2,029 s each on 16 vCPUs (Intel Xeon).", "r²SCAN single point with half a core hole, and its absorption at that density, in VASP, 2 runs (173 to 174 atoms): 2,050 to 2,408 s each on 16 vCPUs (AMD EPYC, Intel Xeon).", "LAK single point with a core hole, and its absorption at that density, in VASP, 2 runs (173 to 174 atoms): 2,415 to 3,053 s each on 16 vCPUs (AMD EPYC).", "LAK ground state, with core levels and field gradients, in VASP, 2 runs (173 to 174 atoms): 566 to 874 s each on 16 vCPUs (AMD EPYC, Intel Xeon)."]}